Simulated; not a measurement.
{"formula": "LaCu2Ga", "space_group": "R-3m", "property": "electric field gradients and quadrupole couplings", "method": {"name": "r²SCAN", "program": "dft", "known_error": "In our tests on 74 crystals, 83 quadrupole couplings of various elements lay typically 10% from the measured ones, and within 25% four times in five, though small ones can be far off."}, "notes": ["The gradients are for atoms at rest. Vzz is the tensor's principal value of largest size. A coupling is the size of eQVzz/h, for the isotope's tabulated quadrupole moment Q (Stone, IAEA, INDC(NDS)-0833, 2021)."], "caution": "Some of these results are doubtful; see the notes after them.", "values": {"sites": {"La": {"Vzz_1e21_V_per_m2": -8.37, "asymmetry": 0.0, "isotope": "139La", "quadrupole_coupling_size_MHz": 41.7, "highest_NQR_line_MHz": 8.93}, "Cu": {"Vzz_1e21_V_per_m2": 6.57, "asymmetry": 0.0, "Vzz_axis": "along c", "isotope": "63Cu", "quadrupole_coupling_size_MHz": 35.0, "highest_NQR_line_MHz": 17.5}, "Ga": {"Vzz_1e21_V_per_m2": 4.25, "asymmetry": 0.0, "isotope": "69Ga", "quadrupole_coupling_size_MHz": 17.6, "highest_NQR_line_MHz": 8.79}}}, "structure": {"cell": {"a": 4.231, "c": 15.083}, "sites": [["La", "3a", 0, 0, 0], ["Cu", "6c", 0, 0, 0.1975], ["Ga", "3b", 0, 0, 0.5]], "relaxed_in": "r²SCAN", "starting_structure": "a calculated one from the Alexandria database"}, "ground_state": {"method": "r²SCAN", "program": "dft", "energy_above_hull_meV_per_atom": 46, "magnetic_order": "none"}, "notes_on_the_results": {"notes": ["By Löwdin's projections, Cu's d orbitals hold 9.71 electrons, and dxy + dx²−y² − (dxz + dyz)/2 − dz² is −0.02, with z along the axis of Vzz. These counts move charge from anions to cations, so they compare only between sites with like neighbours, and to about 0.03 electron. A positive imbalance makes Vzz more positive, but uneven p orbitals, which aren't counted, often outweigh it.", "At La and Ga, a coarser mesh of k-points may change the gradient by up to a quarter, or by 0.04 × 10²¹ V/m² where it is small."]}, "run_times": {"this_property": ["r²SCAN single point with electric field gradients (4 atoms, 15,680 k-points): 23 s on 16 vCPUs (AMD EPYC).", "r²SCAN single point with electric field gradients (4 atoms, 5,600 k-points): 34 s on 4 vCPUs (AMD EPYC).", "r²SCAN single point (4 atoms, 3,125 k-points): 26 s on 4 vCPUs (AMD EPYC).", "Together these used 10 vCPU-minutes."]}}